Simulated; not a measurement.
{"series": "dissociative adsorption, as the face changes (reaction: GeH₄(g) → GeH₃* + H*; crystal: Ge; cover of the other sites: H)", "what_changes": "the face", "about": "These values are gathered from the members' own records, and the series may have further members that aren't given here. A pair of members is compared in the methods that have both. The methods disagree on it if two put it in opposite orders, each by more than any stated margin, and it's otherwise too close to tell if one is within that margin. Signs are counted likewise. A percentage is null where the mean size is within the margin. Agreement between methods doesn't show that they're right.", "quantities": [{"quantity": "the barrier from the lowest earlier minimum on the surface to the saddle, in eV", "methods_and_checks": ["Plane-wave PAW DFT on slabs in the DFT code, with no zero-point terms. A learned potential proposed the structures, r²SCAN+rVV10 converged them, and any other method is a single point on those. This sort of step missed our check against measurements. Against 3 measured activation energies of hydrides' and HCl's sticking on Si(001) and Ge(001), with zero-point terms added and the lowest of our mechanisms for each, r²SCAN+rVV10 was off by 0.33 eV on average (98% of their mean size), and too low in each. On the same structures the error was 0.26 eV (77%) in HSE06-D3(BJ), 0.21 eV (62%) in rev-vdW-DF2, 0.19 eV (57%) in RPBE. An apparent activation energy of sticking is only a rough measure of the saddle's energy from the gas. RPBE has no dispersion term, so can put a state that dispersion binds, as it does a large adsorbed molecule, far too high. The methods' agreement is therefore also counted without it. A value “on a cluster” is a hybrid's on the slab, corrected to the named method on a cluster that is cut from it, and so isn't independent of that hybrid's."], "members": [{"member": "(001)-2×1, at the two atoms of one dimer (bare Ge and bare Ge)", "r²SCAN+rVV10": 0.59, "HSE06-D3(BJ)": 0.66, "rev-vdW-DF2": 0.66, "RPBE": 0.52, "ωB97M-V on a cluster": 0.84}, {"member": "(110), at two bonded surface atoms (bare Ge and bare Ge)", "r²SCAN+rVV10": 0.79, "CCSD(T) on a cluster": 0.94, "HSE06-D3(BJ)": 0.84, "rev-vdW-DF2": 0.89, "RPBE": 0.87, "ωB97M-V on a cluster": 0.98}], "agreement": {"margin": 0.03, "all methods but RPBE and ωB97M-V on a cluster and CCSD(T) on a cluster": {"on_each_member's_sign": {"agree": 2, "disagree": 0}, "on_each_pair's_order": {"agree": 1, "disagree": 0}}, "all methods": {"on_each_member's_sign": {"agree": 2, "disagree": 0}, "on_each_pair's_order": {"agree": 1, "disagree": 0}}, "HSE06-D3(BJ) against r²SCAN+rVV10": {"on_each_member's_sign": {"agree": 2, "disagree": 0}, "on_each_pair's_order": {"agree": 1, "disagree": 0}, "mean_difference": 0.06, "mean_absolute_difference_as_percent_of_the_mean_size": 8.7, "mean_absolute_difference_in_changes_between_members_as_percent_of_their_mean_size": 10.0}, "rev-vdW-DF2 against r²SCAN+rVV10": {"on_each_member's_sign": {"agree": 2, "disagree": 0}, "on_each_pair's_order": {"agree": 1, "disagree": 0}, "mean_difference": 0.085, "mean_absolute_difference_as_percent_of_the_mean_size": 12.3, "mean_absolute_difference_in_changes_between_members_as_percent_of_their_mean_size": 15.0}, "RPBE against r²SCAN+rVV10": {"on_each_member's_sign": {"agree": 2, "disagree": 0}, "on_each_pair's_order": {"agree": 1, "disagree": 0}, "mean_difference": 0.005, "mean_absolute_difference_as_percent_of_the_mean_size": 10.9, "mean_absolute_difference_in_changes_between_members_as_percent_of_their_mean_size": 75.0}, "ωB97M-V on a cluster against r²SCAN+rVV10": {"on_each_member's_sign": {"agree": 2, "disagree": 0}, "on_each_pair's_order": {"agree": 1, "disagree": 0}, "mean_difference": 0.22, "mean_absolute_difference_as_percent_of_the_mean_size": 31.9, "mean_absolute_difference_in_changes_between_members_as_percent_of_their_mean_size": 30.0}}}, {"quantity": "the largest rise on the whole way from the reactants to the products, any desorption included, in eV", "methods_and_checks": ["Plane-wave PAW DFT on slabs in the DFT code, with no zero-point terms. A learned potential proposed the structures, r²SCAN+rVV10 converged them, and any other method is a single point on those. This sort of step missed our check against measurements. Against 3 measured activation energies of hydrides' and HCl's sticking on Si(001) and Ge(001), with zero-point terms added and the lowest of our mechanisms for each, r²SCAN+rVV10 was off by 0.33 eV on average (98% of their mean size), and too low in each. On the same structures the error was 0.26 eV (77%) in HSE06-D3(BJ), 0.21 eV (62%) in rev-vdW-DF2, 0.19 eV (57%) in RPBE. An apparent activation energy of sticking is only a rough measure of the saddle's energy from the gas. RPBE has no dispersion term, so can put a state that dispersion binds, as it does a large adsorbed molecule, far too high. The methods' agreement is therefore also counted without it. A value “on a cluster” is a hybrid's on the slab, corrected to the named method on a cluster that is cut from it, and so isn't independent of that hybrid's."], "members": [{"member": "(001)-2×1, at the two atoms of one dimer (bare Ge and bare Ge)", "r²SCAN+rVV10": 0.59, "HSE06-D3(BJ)": 0.66, "rev-vdW-DF2": 0.66, "RPBE": 0.7, "ωB97M-V on a cluster": 0.84}, {"member": "(110), at two bonded surface atoms (bare Ge and bare Ge)", "r²SCAN+rVV10": 0.79, "CCSD(T) on a cluster": 0.94, "HSE06-D3(BJ)": 0.84, "rev-vdW-DF2": 0.89, "RPBE": 1.04, "ωB97M-V on a cluster": 0.98}], "agreement": {"margin": 0.03, "all methods but RPBE and ωB97M-V on a cluster and CCSD(T) on a cluster": {"on_each_member's_sign": {"agree": 2, "disagree": 0}, "on_each_pair's_order": {"agree": 1, "disagree": 0}}, "all methods": {"on_each_member's_sign": {"agree": 2, "disagree": 0}, "on_each_pair's_order": {"agree": 1, "disagree": 0}}, "HSE06-D3(BJ) against r²SCAN+rVV10": {"on_each_member's_sign": {"agree": 2, "disagree": 0}, "on_each_pair's_order": {"agree": 1, "disagree": 0}, "mean_difference": 0.06, "mean_absolute_difference_as_percent_of_the_mean_size": 8.7, "mean_absolute_difference_in_changes_between_members_as_percent_of_their_mean_size": 10.0}, "rev-vdW-DF2 against r²SCAN+rVV10": {"on_each_member's_sign": {"agree": 2, "disagree": 0}, "on_each_pair's_order": {"agree": 1, "disagree": 0}, "mean_difference": 0.085, "mean_absolute_difference_as_percent_of_the_mean_size": 12.3, "mean_absolute_difference_in_changes_between_members_as_percent_of_their_mean_size": 15.0}, "RPBE against r²SCAN+rVV10": {"on_each_member's_sign": {"agree": 2, "disagree": 0}, "on_each_pair's_order": {"agree": 1, "disagree": 0}, "mean_difference": 0.18, "mean_absolute_difference_as_percent_of_the_mean_size": 26.1, "mean_absolute_difference_in_changes_between_members_as_percent_of_their_mean_size": 70.0}, "ωB97M-V on a cluster against r²SCAN+rVV10": {"on_each_member's_sign": {"agree": 2, "disagree": 0}, "on_each_pair's_order": {"agree": 1, "disagree": 0}, "mean_difference": 0.22, "mean_absolute_difference_as_percent_of_the_mean_size": 31.9, "mean_absolute_difference_in_changes_between_members_as_percent_of_their_mean_size": 30.0}}}, {"quantity": "the saddle's energy from the gas, in eV", "methods_and_checks": ["Plane-wave PAW DFT on slabs in the DFT code, with no zero-point terms. A learned potential proposed the structures, r²SCAN+rVV10 converged them, and any other method is a single point on those. This sort of step missed our check against measurements. Against 3 measured activation energies of hydrides' and HCl's sticking on Si(001) and Ge(001), with zero-point terms added and the lowest of our mechanisms for each, r²SCAN+rVV10 was off by 0.33 eV on average (98% of their mean size), and too low in each. On the same structures the error was 0.26 eV (77%) in HSE06-D3(BJ), 0.21 eV (62%) in rev-vdW-DF2, 0.19 eV (57%) in RPBE. An apparent activation energy of sticking is only a rough measure of the saddle's energy from the gas. RPBE has no dispersion term, so can put a state that dispersion binds, as it does a large adsorbed molecule, far too high. The methods' agreement is therefore also counted without it. A value “on a cluster” is a hybrid's on the slab, corrected to the named method on a cluster that is cut from it, and so isn't independent of that hybrid's."], "members": [{"member": "(001)-2×1, at the two atoms of one dimer (bare Ge and bare Ge)", "r²SCAN+rVV10": 0.22, "HSE06-D3(BJ)": 0.19, "rev-vdW-DF2": 0.35, "RPBE": 0.7, "ωB97M-V on a cluster": 0.4}, {"member": "(110), at two bonded surface atoms (bare Ge and bare Ge)", "r²SCAN+rVV10": 0.47, "CCSD(T) on a cluster": 0.6, "HSE06-D3(BJ)": 0.4, "rev-vdW-DF2": 0.62, "RPBE": 1.04, "ωB97M-V on a cluster": 0.58}], "agreement": {"margin": 0.03, "all methods but RPBE and ωB97M-V on a cluster and CCSD(T) on a cluster": {"on_each_member's_sign": {"agree": 2, "disagree": 0}, "on_each_pair's_order": {"agree": 1, "disagree": 0}}, "all methods": {"on_each_member's_sign": {"agree": 2, "disagree": 0}, "on_each_pair's_order": {"agree": 1, "disagree": 0}}, "HSE06-D3(BJ) against r²SCAN+rVV10": {"on_each_member's_sign": {"agree": 2, "disagree": 0}, "on_each_pair's_order": {"agree": 1, "disagree": 0}, "mean_difference": -0.05, "mean_absolute_difference_as_percent_of_the_mean_size": 14.5, "mean_absolute_difference_in_changes_between_members_as_percent_of_their_mean_size": 16.0}, "rev-vdW-DF2 against r²SCAN+rVV10": {"on_each_member's_sign": {"agree": 2, "disagree": 0}, "on_each_pair's_order": {"agree": 1, "disagree": 0}, "mean_difference": 0.14, "mean_absolute_difference_as_percent_of_the_mean_size": 40.6, "mean_absolute_difference_in_changes_between_members_as_percent_of_their_mean_size": 8.0}, "RPBE against r²SCAN+rVV10": {"on_each_member's_sign": {"agree": 2, "disagree": 0}, "on_each_pair's_order": {"agree": 1, "disagree": 0}, "mean_difference": 0.525, "mean_absolute_difference_as_percent_of_the_mean_size": 152.2, "mean_absolute_difference_in_changes_between_members_as_percent_of_their_mean_size": 36.0}, "ωB97M-V on a cluster against r²SCAN+rVV10": {"on_each_member's_sign": {"agree": 2, "disagree": 0}, "on_each_pair's_order": {"agree": 1, "disagree": 0}, "mean_difference": 0.145, "mean_absolute_difference_as_percent_of_the_mean_size": 42.0, "mean_absolute_difference_in_changes_between_members_as_percent_of_their_mean_size": 28.0}}}, {"quantity": "the adsorption energy, in eV", "methods_and_checks": ["Plane-wave PAW DFT on slabs in the DFT code, with no zero-point terms. A learned potential proposed the structures, r²SCAN+rVV10 converged them, and any other method is a single point on those. This sort of step missed our check against measurements. Against 3 measured activation energies of hydrides' and HCl's sticking on Si(001) and Ge(001), with zero-point terms added and the lowest of our mechanisms for each, r²SCAN+rVV10 was off by 0.33 eV on average (98% of their mean size), and too low in each. On the same structures the error was 0.26 eV (77%) in HSE06-D3(BJ), 0.21 eV (62%) in rev-vdW-DF2, 0.19 eV (57%) in RPBE. An apparent activation energy of sticking is only a rough measure of the saddle's energy from the gas. RPBE has no dispersion term, so can put a state that dispersion binds, as it does a large adsorbed molecule, far too high. The methods' agreement is therefore also counted without it. A value “on a cluster” is a hybrid's on the slab, corrected to the named method on a cluster that is cut from it, and so isn't independent of that hybrid's."], "members": [{"member": "(001)-2×1, at the two atoms of one dimer (bare Ge and bare Ge)", "r²SCAN+rVV10": -0.36, "HSE06-D3(BJ)": -0.47, "rev-vdW-DF2": -0.31, "RPBE": 0.18, "ωB97M-V on a cluster": -0.44}, {"member": "(110), at two bonded surface atoms (bare Ge and bare Ge)", "r²SCAN+rVV10": -0.32, "CCSD(T) on a cluster": -0.35, "HSE06-D3(BJ)": -0.45, "rev-vdW-DF2": -0.26, "RPBE": 0.18, "ωB97M-V on a cluster": -0.39}], "agreement": {"margin": 0.03, "all methods but RPBE and ωB97M-V on a cluster and CCSD(T) on a cluster": {"on_each_member's_sign": {"agree": 2, "disagree": 0}, "on_each_pair's_order": {"agree": 0, "disagree": 0, "too_close_to_tell": 1}}, "all methods": {"on_each_member's_sign": {"agree": 0, "disagree": 2}, "on_each_pair's_order": {"agree": 0, "disagree": 0, "too_close_to_tell": 1}}, "HSE06-D3(BJ) against r²SCAN+rVV10": {"on_each_member's_sign": {"agree": 2, "disagree": 0}, "on_each_pair's_order": {"agree": 0, "disagree": 0, "too_close_to_tell": 1}, "mean_difference": -0.12, "mean_absolute_difference_as_percent_of_the_mean_size": 35.3, "mean_absolute_difference_in_changes_between_members_as_percent_of_their_mean_size": 50.0}, "rev-vdW-DF2 against r²SCAN+rVV10": {"on_each_member's_sign": {"agree": 2, "disagree": 0}, "on_each_pair's_order": {"agree": 1, "disagree": 0}, "mean_difference": 0.055, "mean_absolute_difference_as_percent_of_the_mean_size": 16.2, "mean_absolute_difference_in_changes_between_members_as_percent_of_their_mean_size": 25.0}, "RPBE against r²SCAN+rVV10": {"on_each_member's_sign": {"agree": 0, "disagree": 2}, "on_each_pair's_order": {"agree": 0, "disagree": 0, "too_close_to_tell": 1}, "mean_difference": 0.52, "mean_absolute_difference_as_percent_of_the_mean_size": 152.9, "mean_absolute_difference_in_changes_between_members_as_percent_of_their_mean_size": 100.0}, "ωB97M-V on a cluster against r²SCAN+rVV10": {"on_each_member's_sign": {"agree": 2, "disagree": 0}, "on_each_pair's_order": {"agree": 1, "disagree": 0}, "mean_difference": -0.075, "mean_absolute_difference_as_percent_of_the_mean_size": 22.1, "mean_absolute_difference_in_changes_between_members_as_percent_of_their_mean_size": 25.0}}}, {"quantity": "the reaction energy, in eV", "methods_and_checks": ["Plane-wave PAW DFT on slabs in the DFT code, with no zero-point terms. A learned potential proposed the structures, r²SCAN+rVV10 converged them, and any other method is a single point on those. This sort of step missed our check against measurements. Against 3 measured activation energies of hydrides' and HCl's sticking on Si(001) and Ge(001), with zero-point terms added and the lowest of our mechanisms for each, r²SCAN+rVV10 was off by 0.33 eV on average (98% of their mean size), and too low in each. On the same structures the error was 0.26 eV (77%) in HSE06-D3(BJ), 0.21 eV (62%) in rev-vdW-DF2, 0.19 eV (57%) in RPBE. An apparent activation energy of sticking is only a rough measure of the saddle's energy from the gas. RPBE has no dispersion term, so can put a state that dispersion binds, as it does a large adsorbed molecule, far too high. The methods' agreement is therefore also counted without it. A value “on a cluster” is a hybrid's on the slab, corrected to the named method on a cluster that is cut from it, and so isn't independent of that hybrid's."], "members": [{"member": "(001)-2×1, at the two atoms of one dimer (bare Ge and bare Ge)", "r²SCAN+rVV10": -1.84, "HSE06-D3(BJ)": -1.93, "rev-vdW-DF2": -1.45, "RPBE": -1.1, "ωB97M-V on a cluster": -1.93}, {"member": "(110), at two bonded surface atoms (bare Ge and bare Ge)", "r²SCAN+rVV10": -1.76, "CCSD(T) on a cluster": -1.89, "HSE06-D3(BJ)": -1.9, "rev-vdW-DF2": -1.35, "RPBE": -0.9, "ωB97M-V on a cluster": -1.87}], "agreement": {"margin": 0.03, "all methods but RPBE and ωB97M-V on a cluster and CCSD(T) on a cluster": {"on_each_member's_sign": {"agree": 2, "disagree": 0}, "on_each_pair's_order": {"agree": 0, "disagree": 0, "too_close_to_tell": 1}}, "all methods": {"on_each_member's_sign": {"agree": 2, "disagree": 0}, "on_each_pair's_order": {"agree": 0, "disagree": 0, "too_close_to_tell": 1}}, "HSE06-D3(BJ) against r²SCAN+rVV10": {"on_each_member's_sign": {"agree": 2, "disagree": 0}, "on_each_pair's_order": {"agree": 0, "disagree": 0, "too_close_to_tell": 1}, "mean_difference": -0.115, "mean_absolute_difference_as_percent_of_the_mean_size": 6.4, "mean_absolute_difference_in_changes_between_members_as_percent_of_their_mean_size": 62.5}, "rev-vdW-DF2 against r²SCAN+rVV10": {"on_each_member's_sign": {"agree": 2, "disagree": 0}, "on_each_pair's_order": {"agree": 1, "disagree": 0}, "mean_difference": 0.4, "mean_absolute_difference_as_percent_of_the_mean_size": 22.2, "mean_absolute_difference_in_changes_between_members_as_percent_of_their_mean_size": 25.0}, "RPBE against r²SCAN+rVV10": {"on_each_member's_sign": {"agree": 2, "disagree": 0}, "on_each_pair's_order": {"agree": 1, "disagree": 0}, "mean_difference": 0.8, "mean_absolute_difference_as_percent_of_the_mean_size": 44.4, "mean_absolute_difference_in_changes_between_members_as_percent_of_their_mean_size": 150.0}, "ωB97M-V on a cluster against r²SCAN+rVV10": {"on_each_member's_sign": {"agree": 2, "disagree": 0}, "on_each_pair's_order": {"agree": 1, "disagree": 0}, "mean_difference": -0.1, "mean_absolute_difference_as_percent_of_the_mean_size": 5.6, "mean_absolute_difference_in_changes_between_members_as_percent_of_their_mean_size": 25.0}}}]}